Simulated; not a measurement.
{"material": "amorphous Si₆₀Mg₄₀ oxynitride with 46% N", "nominal_atomic_percent": {"Mg": 17.39, "N": 26.01, "O": 30.53, "Si": 26.08}, "how_its_cells_were_made": "The learned potential PET-MAD-S 1.6 cooled 6 melts of about 100 atoms (starting temperature 3700 to 3900 K) at 82 to 86 K/ps, with its pressure corrected to DFT's, to 45% of their starting temperature, and then to 300 K in a few ps. VASP, in r²SCAN+rVV10 without spin, then relaxed each glass's atoms and volume at 0 K. Springs kept the hot anions from pairing. So fast a quench leaves more disorder than a real glass has, and the composition may really crystallise or unmix.", "cell": "Number 5 of 6. One cell's values scatter about the glass's.", "atoms_in_the_cell": {"Mg": 17, "N": 26, "O": 30, "Si": 26}, "structure": {"method": "A learned potential's quench, last relaxed in r²SCAN+rVV10 by our DFT code.", "cubic_cell_side_angstrom": 10.552, "positions_angstrom": {"Mg": [[7.87, 6.73, 9.1], [7.23, 9.36, 7.54], [0.42, 2.68, 2.03], [5.35, 0.17, 9.41], [4.5, 5.12, 5.23], [10.16, 5.79, 6.04], [0.64, 8.14, 4.39], [2.74, 7.19, 0.03], [6.83, 9.65, 4.05], [1.83, 0.41, 4.61], [1.1, 3.93, 9.51], [4.17, 3.84, 8.18], [7.79, 4.73, 1.32], [7.42, 4.27, 6.37], [8.64, 2.24, 4.13], [10.42, 7.1, 0.47], [2.34, 5.71, 2.89]], "N": [[3.39, 6.94, 8.7], [0.81, 5.92, 9.67], [2.86, 2.56, 9.07], [6.56, 7.47, 1.38], [7.97, 7.67, 3.81], [5.12, 7.18, 3.74], [0.59, 9.64, 5.89], [6.4, 8.51, 5.77], [4.42, 8.68, 10.46], [4.4, 1.03, 0.4], [3.83, 6.12, 1.42], [3.26, 3.37, 1.39], [9.1, 6.28, 1.73], [6.12, 3.35, 7.76], [4.03, 7.14, 6.16], [8.63, 10.48, 4.38], [0.9, 0.54, 8.49], [6.12, 7.57, 8.31], [9.21, 0.39, 10.0], [2.75, 1.05, 6.49], [6.43, 5.89, 5.8], [8.76, 9.26, 1.77], [0.57, 9.8, 3.17], [4.95, 3.84, 10.18], [6.88, 9.74, 10.28], [6.96, 0.77, 8.06]], "O": [[1.8, 2.08, 3.39], [4.37, 9.65, 7.85], [0.73, 4.69, 2.32], [3.5, 4.19, 3.85], [5.33, 0.89, 6.08], [0.64, 8.42, 8.5], [3.33, 4.81, 6.83], [1.3, 6.46, 6.93], [9.41, 6.56, 7.69], [9.39, 4.07, 6.23], [9.53, 1.41, 2.48], [0.94, 3.02, 7.48], [1.43, 8.03, 1.25], [0.41, 2.44, 0.03], [2.44, 7.4, 4.01], [7.41, 4.96, 9.86], [7.28, 2.46, 5.59], [9.99, 1.58, 5.81], [7.33, 2.43, 10.15], [3.04, 10.0, 2.28], [9.07, 2.43, 8.23], [1.1, 10.55, 0.6], [3.72, 9.56, 5.07], [5.61, 9.9, 2.21], [10.43, 6.23, 4.21], [4.34, 1.58, 3.11], [9.18, 9.95, 7.25], [5.88, 4.92, 2.03], [8.98, 8.08, 10.01], [8.86, 4.06, 3.13]], "Si": [[9.9, 5.34, 2.93], [3.76, 2.47, 10.51], [5.31, 6.58, 2.16], [9.64, 10.47, 5.7], [0.34, 9.72, 7.61], [9.53, 10.37, 2.88], [0.29, 0.88, 10.08], [4.33, 0.39, 1.94], [4.02, 10.52, 6.44], [3.81, 7.93, 4.67], [6.43, 1.85, 6.86], [1.53, 9.55, 1.8], [4.46, 4.58, 1.1], [5.86, 8.92, 0.76], [4.57, 8.12, 8.89], [8.48, 9.52, 0.08], [6.51, 3.68, 9.42], [3.21, 2.8, 3.04], [2.01, 1.7, 7.84], [0.36, 6.8, 8.35], [6.7, 7.19, 4.67], [9.98, 2.76, 6.95], [2.95, 6.34, 7.22], [8.15, 7.64, 2.17], [5.72, 7.24, 6.71], [8.13, 1.4, 9.14]]}}, "density": {"method": "The volume that VASP's r²SCAN+rVV10 gave after the learned potential's quench.", "known_error": "It was 4% from the measured density (root mean square) in 45 oxide glasses and dense films.", "g_per_cm3": 2.81}, "thermal_conductivity": {"method": "Calculated by the harmonic theory of Allen and Feldman, in r²SCAN+rVV10 without spin, by our plane-wave PAW DFT code. That relaxed the cell's atoms again at its volume, to 0.003 eV/Å, and found its force constants by perturbation theory, at 500 eV and Γ. They were interpolated to 4×4×4 wavevectors, with the long-ranged forces of the Born charges. A mode's diffusivity sums its couplings to the others by the heat flux, and we gave that sum's delta function a Gaussian's standard deviation of 1.5 meV, which is four spacings of the lower half of the modes. The modes have Bose–Einstein statistics, and the structure is frozen at every temperature. Anharmonicity, the long free paths of sound waves, any electrons' heat and a film's interfaces are left out.", "known_error": "It usually reads low, and it failed its check on films. For about 55 bulk oxide glasses at room temperature, it gave a median 0.8 of the measured value, and 0.65 to 1.1 for eight in ten. About a quarter of those were measured as diffusivities, which we multiplied by our own heat capacities. For 19 oxide and nitride films the median was 0.8 too, but that range was 0.5 to 1.6, and it predicted the changes between one laboratory's films no better than assuming none. In–Zn and In–Ga–Zn oxides read 0.45 to 0.75, and no oxide of Hf or Zr could be checked. Other temperatures are nearly unchecked, and the cold values can be much lower still, as Si₃N₄'s was at 100 K.", "cautions": ["Some of these results are doubtful; see the notes after them."], "at_300_k_w_per_m_k": 1.12, "along_x_y_and_z_at_300_k_w_per_m_k": [1.08, 1.21, 1.08], "by_temperature_w_per_m_k": {"100 K": 0.473, "150 K": 0.722, "200 K": 0.902, "250 K": 1.03, "300 K": 1.12, "400 K": 1.25, "500 K": 1.32, "600 K": 1.37}, "notes_on_the_results": {"cautions": ["In this cell, halving or doubling the Gaussian changes the value at 100 K by 10%."]}}, "dielectric_response": {"method": "Perturbation theory in r²SCAN+rVV10 by our DFT code, on a shifted 2×2×2 mesh, with the ions' part from the harmonic modes at Γ. One soft mode can dominate that part in a cell.", "known_error": "These weren't themselves checked against measurements. In 356 oxide cells both constants were a median 2% above those of a method in VASP, whose static constant erred by about 25% against measured oxides. That one was 1.6 to 1.8 times too high for five of nine films with much La or Zr, and only 0.4 to 0.6 of the four highest measured constants, those of Nb₂O₅, SrTa₂O₆, LaLuO₃ and a bismuth borate.", "electronic_dielectric_constant": 3.15, "static_dielectric_constant": 7.94, "mean_born_charges_e": {"Mg": 2.05, "N": -2.2, "O": -1.87, "Si": 3.02}}, "run_times": ["r²SCAN+rVV10 relaxation, perturbation theory with a field and Allen–Feldman sums in our DFT code (99 atoms): 404 s on 16 vCPUs (AMD EPYC)."]}